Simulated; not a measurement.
{"material": "Mo(110) on Nb₂C(0001) (anti-CdI₂ structure)", "family": "metal films on conducting carbides and nitrides", "design": {"metal": "Mo(110)", "substrate": "Nb2C(0001)"}, "interface": "Mo(110) on Nb₂C(0001) (anti-CdI₂ structure)", "metal_structure": "bcc", "model": "A clean film on a clean face, at 0 K. It is strained to a common cell with at least six of its atoms to a layer, and never to a smaller one or a multiple of that, even where the two lattices match, so it usually meets the face at many different sites. The work of adhesion is the work to part them, or twice the metal's surface energy if that is less. The contact angle follows from it by the Young–Dupré equation.", "method": "r²SCAN+rVV10 with PAW at 450 eV, in the DFT code. The learned potential PET-MAD searched for the face's reconstruction and the film's placing, and DFT relaxed the lowest that it found, with the ceramic's lower half held and the film's outer layers rigid. There is no dipole correction. Each material's crystal and surface energy, and an insulator's band edges, were calculated once beforehand, and aren't among this design's timed runs.", "check_against_measurements": {"summary": "The work of adhesion was compared with published wetting, mostly read at second hand (Samsonov 1980, Xiao 1996, Nicholas 1998, Frage 2002, and others). Nearly all is of liquid drops, whose works were divided by 0.78, the median ratio of the liquids' measured tensions to the calculated surface energies. Only six pairs on these crystals were scored, too few for a verdict. Changes between Ag, Cu, Co and Ni on TiN were 0.89 J/m² off, against 1.68 for predicting none. The one change of substrate was 2.7 J/m² off, against a single doubtful angle for Co on ZrN, so the least change is supported only for a change of metal. On TiN and TiC, Ag, Cu, Co and Sn came out 0.5 to 1.2 J/m² too high. Pairs that reacted in the laboratory or were disputed were left out, though some are allowed here, such as Co on TiC. The angle was not scored, and the height is unchecked. Those six are all on the rock salt structure. Two that were found later, Cu on Mo₂C and Ag on Ti₂SnC, were missed by 0.1 and 0.2 J/m². The second was calculated to wet fully, so its value is just twice silver's surface energy. The other structures are unchecked, as are films of Sb, Bi and compounds.", "properties": {"work of adhesion": {"bar": "missed, with an error in a change of 1.30 J/m² where at most 0.45 was allowed, on 4 independent changes where 8 were needed", "least_change_taken_as_resolved": "1.5 J/m²"}}}, "work_of_adhesion_J_per_m2": 5.32, "work_to_part_J_per_m2": 5.32, "work_to_part_before_sides_relax_J_per_m2": 5.55, "work_to_part_by_PET_MAD_J_per_m2": 4.9, "given_back_as_sides_relax_J_per_m2": {"film": 0.12, "ceramic": 0.11}, "contact_angle_degrees": 55, "metal_surface_energy_J_per_m2": 3.37, "ceramic_surface_energy_mean_of_both_faces_J_per_m2": 2.88, "first_layer_above_highest_ceramic_atom_angstrom": 2.41, "first_layer_to_nearest_ceramic_atom": {"Mo–Nb": {"least_angstrom": 2.61, "mean_angstrom": 2.74, "film_atoms": 6, "film_atoms_near_the_least": 6, "near_means_within_angstrom": 0.35}, "Mo–C": {"least_angstrom": 3.74, "mean_angstrom": 3.87, "film_atoms": 6, "film_atoms_near_the_least": 6, "near_means_within_angstrom": 0.35}}, "in_the_top_angstrom_of_a_cell_of_the_bare_face": "1 Nb", "area_angstrom2": 42.3, "film_principal_strains": [0.0152, -0.0053], "angle_as_laid_between_film_shortest_in_plane_bond_and_face_shortest_repeat_degrees": 19.1, "k_mesh": [5, 3, 1], "crystals": ["Nb₂C is indexed in P-3m1, with a = 3.127 Å, c = 4.972 Å, as DFT relaxed it. It started from the Materials Project's entry mp-2318, which PET-MAD relaxed first."], "structure_relaxed_by_PET_MAD": {"cell_angstrom": [[-0.0, 5.416, 0.0], [-7.817, -2.708, 0.0], [0.0, 0.0, 27.606]], "elements": ["Nb", "Nb", "Nb", "Nb", "Nb", "C", "C", "C", "C", "C", "Nb", "Nb", "Nb", "Nb", "Nb", "Nb", "Nb", "Nb", "Nb", "Nb", "C", "C", "C", "C", "C", "Nb", "Nb", "Nb", "Nb", "Nb", "Mo", "Mo", "Mo", "Mo", "Mo", "Mo", "Mo", "Mo", "Mo", "Mo", "Mo", "Mo", "Mo", "Mo", "Mo", "Mo", "Mo", "Mo", "Mo", "Mo", "Mo", "Mo", "Mo", "Mo"], "positions_angstrom": [[-4.69, 0.903, 5.5], [-1.564, 0.903, 5.5], [-3.127, 3.611, 5.5], [-6.254, -1.805, 5.5], [-0.0, 3.611, 5.5], [-6.254, 0.0, 6.696], [-3.127, 0.0, 6.696], [-4.69, 2.708, 6.696], [-7.817, -2.708, 6.696], [-1.563, 2.708, 6.696], [-6.254, 1.805, 7.938], [-3.127, 1.805, 7.938], [-4.69, -0.903, 7.938], [0.0, 1.805, 7.938], [-1.564, 4.513, 7.938], [-4.688, 0.932, 10.486], [-1.57, 0.919, 10.473], [-3.113, 3.639, 10.474], [-6.243, -1.788, 10.464], [0.007, 3.622, 10.464], [-6.268, 0.014, 11.718], [-3.09, 0.021, 11.732], [-4.693, 2.76, 11.707], [-7.8, -2.705, 11.672], [-1.574, 2.71, 11.707], [-6.244, 1.829, 13.002], [-3.186, 1.846, 12.98], [-4.672, -0.821, 12.942], [-7.84, -0.925, 12.923], [-1.481, 4.494, 12.967], [-7.466, 0.143, 15.411], [-4.872, 0.943, 15.417], [-9.97, -0.831, 15.452], [-7.467, 2.817, 15.423], [-4.864, 3.604, 15.446], [-10.19, 1.91, 15.466], [-8.771, 0.998, 17.659], [-6.176, 1.87, 17.645], [-3.568, 2.756, 17.659], [-8.759, -1.719, 17.631], [-6.166, -0.828, 17.657], [-3.572, 0.072, 17.635], [-7.47, 0.072, 19.883], [-4.865, 0.974, 19.883], [-10.076, -0.831, 19.883], [-7.47, 2.78, 19.883], [-4.865, 3.682, 19.883], [-10.076, 1.877, 19.883], [-8.773, 0.974, 22.106], [-6.168, 1.877, 22.106], [-3.562, 2.78, 22.106], [-8.773, -1.734, 22.106], [-6.168, -0.831, 22.106], [-3.562, 0.072, 22.106]]}, "structure_relaxed_by_DFT": {"cell_angstrom": [[-0.0, 5.416, 0.0], [-7.817, -2.708, 0.0], [0.0, 0.0, 27.606]], "elements": ["Nb", "Nb", "Nb", "Nb", "Nb", "C", "C", "C", "C", "C", "Nb", "Nb", "Nb", "Nb", "Nb", "Nb", "Nb", "Nb", "Nb", "Nb", "C", "C", "C", "C", "C", "Nb", "Nb", "Nb", "Nb", "Nb", "Mo", "Mo", "Mo", "Mo", "Mo", "Mo", "Mo", "Mo", "Mo", "Mo", "Mo", "Mo", "Mo", "Mo", "Mo", "Mo", "Mo", "Mo", "Mo", "Mo", "Mo", "Mo", "Mo", "Mo"], "positions_angstrom": [[-4.69, 0.903, 5.5], [-1.564, 0.903, 5.5], [-3.127, 3.611, 5.5], [-6.254, -1.805, 5.5], [-0.0, 3.611, 5.5], [-6.254, 0.0, 6.696], [-3.127, 0.0, 6.696], [-4.69, 2.708, 6.696], [-7.817, -2.708, 6.696], [-1.563, 2.708, 6.696], [-6.254, 1.805, 7.938], [-3.127, 1.805, 7.938], [-4.69, -0.903, 7.938], [0.0, 1.805, 7.938], [-1.564, 4.513, 7.938], [-4.696, 0.895, 10.438], [-1.575, 0.878, 10.434], [-3.121, 3.6, 10.441], [-6.249, -1.82, 10.421], [0.003, 3.588, 10.429], [-6.279, -0.019, 11.663], [-3.102, -0.009, 11.683], [-4.702, 2.729, 11.654], [-7.8, -2.736, 11.628], [-1.578, 2.671, 11.649], [-6.243, 1.805, 12.949], [-3.188, 1.808, 12.929], [-4.686, -0.848, 12.905], [-7.844, -0.96, 12.887], [-1.476, 4.446, 12.928], [-7.461, 0.147, 15.333], [-4.851, 0.929, 15.35], [-9.981, -0.814, 15.372], [-7.467, 2.816, 15.348], [-4.866, 3.597, 15.371], [-10.167, 1.911, 15.384], [-8.761, 0.994, 17.581], [-6.171, 1.876, 17.564], [-3.571, 2.772, 17.582], [-8.771, -1.717, 17.563], [-6.167, -0.824, 17.594], [-3.559, 0.073, 17.572], [-7.47, 0.079, 19.776], [-4.864, 0.982, 19.776], [-10.076, -0.824, 19.776], [-7.47, 2.787, 19.776], [-4.864, 3.69, 19.776], [-10.076, 1.884, 19.776], [-8.773, 0.982, 21.998], [-6.167, 1.884, 21.998], [-3.561, 2.787, 21.998], [-8.773, -1.726, 21.998], [-6.167, -0.824, 21.998], [-3.561, 0.079, 21.998]]}, "run_times": ["search of a film's placings with PET-MAD (54 atoms): 27 s on 16 vCPUs (AMD EPYC).", "r²SCAN+rVV10 relaxation of a slab, 5 runs (24 to 54 atoms): 23 to 139 s each on 16 vCPUs (Intel Xeon)."]}